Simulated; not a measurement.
{"molecule": "Ag(allyl)", "what": "The cross section and rate for the ionisation of (allyl)silver by electrons, with its polarisability, in the gas", "formula": "C3H5Ag", "ligands": {"allyl": "allyl"}, "about": "Each species is calculated as one molecule in vacuum, in its lowest form found. Molecules are chosen to fill series, and some have never been made.", "series": ["The ions of M(allyl), in the gas", "The ions of AgX, in the gas"], "method": {"structure": "The lowest form found of the neutral, a singlet, from starts that the learned potential OrbMol-v2 proposed. It was relaxed in ωB97X-D3(BJ), in PySCF.", "cross_section": "The binary-encounter-Bethe (BEB) model of Kim and Rudd (Phys. Rev. A 50, 3954), a formula with no fitted constant, on the binding and kinetic energies of Hartree–Fock orbitals from PySCF 2.15.1. Those are in def2-TZVP. The level with the largest share (99%) of the orbital that ωB97X-D3(BJ)'s ion lacks is moved to ωB97M-V's vertical ionisation energy, as is any that lies above that, and the others keep Hartree–Fock's energies, which are often too deep. The rates depend strongly on those levels, so they're rougher than the peak. It's the total over all the ions that a collision gives, but leaves out excitation followed by autoionisation. Orbitals of like energies are listed together. Atoms beyond Ne have that basis uncontracted, and SBKJC core potentials, after Huo and Kim (Chem. Phys. Lett. 319, 576). Ionisation from those cores is left out.", "on_G₀W₀'s_levels": "The same sum, on ωB97X-D3(BJ)'s orbitals in that basis, with their binding energies from PySCF's G₀W₀ (density-fitted, by analytic continuation), and with no level moved. Each estimates a band of the photoelectron spectrum, without spin–orbit coupling, though beyond about 20 eV a real band often breaks up into satellites. Levels that DFT puts deeper than 40 eV only keep DFT's energies, and are marked so. A level's make-up is Löwdin's, in the free atoms' orbitals.", "dipole_and_polarisability": "ωB97M-V without its VV10 term, in PySCF, with all electrons in x2c-TZVPPall and diffuse functions. The polarisability is the electronic part alone, from the dipole in small static fields."}, "checks_against_measurements": ["On 1 measured peak cross section of a transition metal's compound, BEB on Hartree–Fock's levels is off by 0.30 Å² (2.0%), but that is too few to judge. BEB on G₀W₀'s levels is off by 9.7%.", "The rates, and the cross sections away from the peak, aren't checked.", "On 23 measured first photoelectron bands of transition metals' compounds (mostly closed shells), G₀W₀ is off by a mean of 0.25 eV (2.6%) and at most 0.7 eV, which passes the limit of 5% that was set beforehand. Their deeper levels aren't checked.", "On 16 measured polarisabilities (of hydrides, halides, three metallocenes and OsO4), ωB97M-V is off by a mean of 0.31 Å³ (3.6%), which passes the limit of 6% that was set beforehand, as do its trends. It had no case like this one, so this counts as unchecked."], "vertical_ionisation_energy_eV": {"ωB97M-V": 7.42, "PBE0-D3(BJ)": 7.45, "r²SCAN-D4": 7.47, "B2GP-PLYP-D3(BJ)": 7.59, "CCSD(T)": 7.71}, "Hartree–Fock_orbitals_[binding_eV,kinetic_eV,electrons]": [[7.1, 28.6, 2, "moved to the ionisation energy"], [10.6, 30.9, 2], [12.5, 36.6, 2], [13.1, 52.2, 2], [14.0, 78.0, 2], [14.1, 92.8, 4], [14.6, 75.0, 4], [15.4, 42.5, 2], [16.6, 29.3, 2], [19.7, 32.6, 2], [24.0, 37.7, 2], [28.1, 39.6, 2], [74.6, 75.6, 6], [116.3, 50.6, 2], [304.6, 435.9, 6]], "BEB_cross_section_Å²": {"8 eV": 0.167, "10 eV": 0.757, "12 eV": 1.43, "15 eV": 2.75, "20 eV": 5.5, "30 eV": 9.35, "50 eV": 12.5, "70 eV": 13.1, "100 eV": 12.8, "200 eV": 10.4, "500 eV": 6.26, "1000 eV": 3.84}, "its_peak": {"eV": 74, "Å²": 13.1}, "BEB_rate_coefficient_for_Maxwellian_electrons_m³_per_s": {"kT = 2 eV": {"value": 8.5e-16, "with_the_methods'_highest_and_lowest_ionisation_energies": [7.2e-16, 8.5e-16]}, "kT = 3 eV": {"value": 4.6e-15, "with_the_methods'_highest_and_lowest_ionisation_energies": [4.1e-15, 4.6e-15]}, "kT = 5 eV": {"value": 2.3e-14, "with_the_methods'_highest_and_lowest_ionisation_energies": [2.1e-14, 2.3e-14]}, "kT = 10 eV": {"value": 1e-13, "with_the_methods'_highest_and_lowest_ionisation_energies": [9.7e-14, 1e-13]}}, "on_G₀W₀'s_levels": {"G₀W₀_levels_[binding_eV,kinetic_eV,electrons,make-up]": [[7.5, 30.1, 2, "70% C 2p, 22% Ag 5s"], [10.3, 39.2, 2, "71% C 2p"], [11.6, 53.5, 2, "38% C 2p, 33% Ag 4d"], [11.7, 76.1, 2, "69% Ag 4d"], [12.1, 92.0, 4, "100% Ag 4d"], [12.3, 68.0, 2, "62% Ag 4d, 21% C 2p"], [12.7, 66.5, 2, "59% Ag 4d, 30% C 2p"], [13.1, 51.4, 2, "44% C 2p, 39% Ag 4d"], [14.1, 35.0, 2, "67% C 2p, 22% H 1s"], [15.4, 28.6, 2, "64% C 2p, 26% H 1s"], [17.9, 33.2, 2, "37% C 2p, 33% H 1s"], [21.0, 38.8, 2, "48% C 2s, 24% H 1s"], [24.1, 40.2, 2, "69% C 2s"], [65.1, 76.2, 6, "100% Ag 4p", "DFT's"], [102.9, 51.5, 2, "99% Ag 4s", "DFT's"], [278.9, 435.5, 6, "99% C 1s", "DFT's"]], "BEB_cross_section_Å²": {"8 eV": 0.139, "10 eV": 0.7, "12 eV": 1.42, "15 eV": 3.31, "20 eV": 6.51, "30 eV": 10.8, "50 eV": 14.2, "70 eV": 14.8, "100 eV": 14.5, "200 eV": 11.7, "500 eV": 7.0, "1000 eV": 4.28}, "its_peak": {"eV": 74, "Å²": 14.9}, "BEB_rate_coefficient_for_Maxwellian_electrons_m³_per_s": {"kT = 2 eV": 8.8e-16, "kT = 3 eV": 5.1e-15, "kT = 5 eV": 2.6e-14, "kT = 10 eV": 1.2e-13}, "agreement": "Its first level, at 7.48 eV, is 1% above ωB97M-V's vertical ionisation energy. Its peak is 13% above that on Hartree–Fock's levels, and its rate at kT = 3 eV is 10% above theirs."}, "in_ωB97M-V": {"dipole_moment_D": 3.15, "mean_polarisability_Å³": 12.3}, "atoms_in_ωB97X-D3(BJ)_Å": "Ag 0.000 0.000 0.000; C -0.161 0.879 -1.915; C 1.007 0.497 -2.736; C 1.017 -0.408 -3.716; H -1.106 0.535 -2.338; H -0.206 1.952 -1.724; H 1.939 1.011 -2.504; H 0.118 -0.954 -3.990; H 1.921 -0.630 -4.271", "run_times": ["ωB97X-D3(BJ) relaxations of a neutral species, with its vibrations, and its single points in four functionals and with spin–orbit coupling, and its ions at that structure, its Hartree–Fock orbitals and its dipole in small fields, in PySCF (9 atoms): 612 s on 4 vCPUs (AMD EPYC).", "ωB97X-D3(BJ) single points of a neutral and its cation, with the neutral's Hartree–Fock orbitals and G0W0 levels, in PySCF (9 atoms): 35 s on 4 vCPUs (AMD EPYC)."]}